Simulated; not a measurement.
{"formula": "Mg4IrAg", "space_group": "C2/m", "property": "Mössbauer parameters", "of": {"nucleus": "193Ir"}, "method": {"name": "r²SCAN", "program": "dft", "known_error": "These runs use's own PAW data, which differ from the ground state's."}, "notes": ["Spin–orbit coupling is left out, which can move the gradients at and beside Ir. In our tests it moved some heavy elements' by next to nothing, and Bi's in Bi₂Se₃ by over half."], "structure": {"cell": {"a": 10.549, "b": 3.195, "c": 6.767, "beta": 108.84}, "sites": [["Mg", "4i", 0.3493, 0, 0.6927], ["Mg", "4i", 0.3537, 0, 0.1594], ["Ir", "2a", 0, 0, 0], ["Ag", "2c", 0, 0, 0.5]], "relaxed_in": "r²SCAN", "starting_structure": "a calculated one from the Alexandria database"}, "values": {"sites": {"Ir": {"isomer_shift_mm_per_s": -0.06, "quadrupole_splitting_mm_per_s": 1.83, "Vzz_1e21_V_per_m2": 11.0, "asymmetry": 0.69, "Vzz_axis": "at 57° to its shortest bond (to Mg)"}}}, "ground_state": {"method": "r²SCAN", "program": "dft", "energy_above_hull_meV_per_atom": 52, "magnetic_order": "none"}, "notes_on_the_results": {"notes": ["The parameters are for atoms at rest. Velocities are for the γ ray of 73 keV. The splitting has the sign of eQVzz, for the ground level's tabulated quadrupole moment Q of +751 mb (Stone, IAEA, INDC(NDS)-0833, 2021).", "By Löwdin's projections in the DFT code, Ir's d orbitals hold 8.75 electrons, and dxy + dx²−y² − (dxz + dyz)/2 − dz² is −0.07, with z along the axis of Vzz. These counts move charge from anions to cations, so they compare only between sites with like neighbours, and to about 0.03 electron. A positive imbalance makes Vzz more positive, but uneven p orbitals, which aren't counted, often outweigh it.", "The isomer shift is against Ir metal, from the density at the nucleus by a straight line that is fitted to the measured shifts of 7 sites. So few sites make the known error itself unsure, and five of them are complex ions, which we calculated in salts of our own choice."]}, "run_times": {"this_property": ["r²SCAN single point with electric field gradients (6 atoms, 3,840 k-points): 96 s on 4 vCPUs (Intel Xeon).", "r²SCAN single point with electric field gradients on a coarser k-mesh as a check (6 atoms, 1,920 k-points): 45 s on 4 vCPUs (Intel Xeon).", "r²SCAN single point (6 atoms, 972 k-points): 38 s on 4 vCPUs (AMD EPYC).", "Together these used 12 vCPU-minutes."]}}